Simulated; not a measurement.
{"formula": "MgS", "space_group": "Fm-3m", "property": "point defect", "of": {"defect": "Li on Mg's site"}, "method": {"name": "HSE06 supercell at one k-point, with the atoms held where r²SCAN left them after a search in PBEsol, and corrected for its size", "program": "VASP 6.6.1, with our DFT code for the band gap and the permittivities, and pydefect 0.10.1 for the correction", "known_error": "Only two deep acceptors' levels were checked, which were 0.06 and 0.13 eV deeper than measured; it binds localised holes less deeply than our study in r²SCAN, by up to 2 eV in the widest gaps."}, "notes": ["Charges from +1 to −1 were calculated, in a supercell of 54 atoms whose images lie 11.0 Å apart. There, at one mean-value k-point, away from Γ, VASP relaxed seven defect structures with PBEsol, and then, with r²SCAN, the best at each charge that the defect held. A relaxation stops, often at its first step in the second functional, once it is predicted to gain under 4 meV more in the first or 8 meV in the second, and that gain is counted. One that runs out of steps may have up to 50 meV left. The size correction (after Kumagai and Oba) uses a static permittivity of 14.5.", "Only the nearest neighbours are listed, so longer bonds may be left out.", "The remaining notes are on the crystal's structure and ground state.", "The gap in r²SCAN is typically 20 to 30% too narrow, by our tests."], "caution": "Some of these results are doubtful; see the notes after them.", "structure": {"cell": {"a": 5.204}, "sites": [["Mg", "4a", 0, 0, 0], ["S", "4b", 0.5, 0.5, 0.5]], "relaxed_in": "r²SCAN", "starting_structure": "a measured one from the Crystallography Open Database"}, "values": {"host_band_gap_eV": 3.81, "stable_charges": [0, -1], "further_charges_may_be_stable": true, "transition_levels": [{"charges": "0/-1", "above_valence_band_eV": null, "below_conduction_band_eV": null}]}, "ground_state": {"method": "r²SCAN", "program": "our DFT code", "energy_above_hull_meV_per_atom": 0, "magnetic_order": "none"}, "notes_on_the_results": {"notes": ["VASP then ran HSE06 on two of the defect's structures and on the perfect cell, with the atoms held. Those are the states that were stable in r²SCAN or might become so, and the hybrid hasn't tested any other charge. The valence-band top is the perfect cell's highest level, moved by r²SCAN's step from its k-point to the true top, and the gap of 3.8 eV is HSE06's by our DFT code.", "As the Fermi level rises through the gap, the defect's charge goes from 0 to −1. (0/−1) isn't settled: at a charge of 0, the study in r²SCAN, with self-interaction taken out, traps its hole, and the hybrid binds it less than that study does, and by under 0.6 eV if at all, on a structure from that study. It isn't known whether the defect can turn positive.", "Counting from the valence-band top, the study from r²SCAN's energies, in the same gap, has (0/−1) at 0.53 eV. That study's energy at a charge of 0 isn't plain r²SCAN's, whose self-interaction tends to spread a carrier. The trapped hole's energy is taken from its orbital, as calculated in the same structure without that carrier.", "At a charge of −1, it has 6 S at 2.64 Å, where Mg had 6 S at 2.60 Å.", "With self-interaction taken out, the study in r²SCAN traps a hole 0.53 eV from the valence-band top, at a charge of 0. Methods can differ by half an eV or more on such a carrier, even on one structure.", "These further numbers aren't settled. A state at a charge of 0 isn't counted, since a carrier is bound less than in r²SCAN with its self-interaction taken out. If it is counted, then by HSE06's own states, at 0 and −1, (0/−1) lies 0.15 eV above the valence-band top. The energy of so spread a hole depends on the cell. At its one k-point, the perfect crystal's highest filled level lies 0.04 eV below the valence-band top, and the hole gains up to 0.14 eV by exchange with itself.", "No starting structure put a second hole into the first one's distortion, so a state with two may lie lower than any here, which would deepen its level or add one.", "HSE06 often makes so wide a gap too narrow, by a few tenths of an eV or, in the widest, by over 2 eV, so levels may lie further from one edge or both than is given, and one just inside the true gap may be missed.", "The remaining notes are on the crystal's structure and ground state.", "Learned potentials relaxed some other structures of this formula and put them higher, and DFT didn't calculate them, so one may still be lower."]}, "run_times": {"this_property": ["Our DFT code, r²SCAN single point (2 atoms, 6×6×6 k-mesh): 3 s on 4 vCPUs (Intel Xeon).", "Our DFT code, HSE06 single point with band energies (2 atoms, 5×5×5 k-mesh, bands at 3 k-points): 2 s on 16 vCPUs (AMD EPYC 9R45).", "Our DFT code, r²SCAN single point with band energies (2 atoms, 8×8×8 k-mesh, bands at 4 k-points): 6 s on 4 vCPUs (Intel Xeon).", "Our DFT code, r²SCAN DFPT Γ-point phonons, permittivity and Born charges with their ground state (2 atoms, 6×6×6 k-mesh, 6×6×6 k-mesh for the density and further k-points of its own for the field's response): 13 s on 4 vCPUs (Intel Xeon).", "pydefect, finite-size charge corrections, 11 runs: 2 to 3 s each on 4 vCPUs, summing to 23 s.", "Its runs, timed or not, include those on the perfect crystal, and the semilocal search for the defect's structures."]}}